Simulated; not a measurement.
{"formula": "Cr3Ni", "space_group": "Pm-3n", "property": "optical response and colour of a metal", "method": {"name": "r²SCAN", "program": "dft", "known_error": "In our tests on 21 metals, its reflectance near 633 nm missed the measured one by 4 percentage points in the median, but by 19 to 28 in copper, TiN and AuAl₂, and in an earlier test by 38 in VN."}, "notes": ["The spectrum is that of independent particles, without local fields or spin–orbit coupling. The free electrons' damping isn't calculated, but taken as 0.1 eV. The transitions between bands are smeared by 0.1 eV, and their lifetimes, which would smooth peaks and dips, are left out.", "A reflectance is a flat surface's at normal incidence, and the colour is that of its mirror reflection in daylight. They and ε are means over polarisations. The film is free-standing and has that mean ε, and the sunlight is AM1.5G. The sphere is far smaller than the wavelength, and a value for a range is a mean over photon energy. The dip is the lowest clear local minimum from 390 to 750 nm, and its place is only rough.", "These are the figures of the magnetic order that is given, and can change much with that order. The plasma energy and colour can be far off if the moments are false. Its magnetic order, with its orbitals, has less symmetry than the structure, and so adds to any difference between polarisations. Domains, or warmth, would average that part out.", "The lowest plasmon is taken as the first energy at which ε₁ rises through zero with an ε₂ under 2, or under 5 if that zero is sharp. The strongest peak of energy loss can lie far higher. Over 8 eV ε₁ often grazes zero, so the plasmon can be many eV wide, and another zero could have counted. Its energy hasn't been tested against measurement.", "The remaining notes are on the crystal's structure and ground state.", "r²SCAN puts the magnetic metals Cr, Fe and Co too low in energy beside many of their compounds, so one that has been made can seem unstable, most of all where that element is among its competing phases.", "r²SCAN can give a metal moments that are too large, or that the real one lacks, and can choose the wrong order."], "caution": "The crystal's structure or ground state is in some doubt; see the notes after the results.", "values": {"unscreened_plasma_energy_of_free_electrons_eV": 2.23, "lowest_plasmon_eV": 11.14, "interband_onset_eV": null, "reflectance_percent": {"450 nm": 57, "550 nm": 57, "633 nm": 55, "650 nm": 55}, "permittivity_at_633_nm": {"ε1": 10, "ε2": 29}, "dip_in_reflectance": {"wavelength_nm": 660, "reflectance_percent": 55}, "interband_ε2": {"0.5 eV": 89, "0.75 eV": 54, "1 eV": 40, "1.25 eV": 32, "1.5 eV": 29, "2 eV": 29, "3 eV": 25, "5 eV": 11}, "colour_CIELAB": {"L*": 80, "a*": -1, "b*": 0, "C*": 2}, "sunlight_absorbed_by_an_opaque_piece_percent": 41, "daylight_through_a_10_nm_film_percent": 14, "width_of_hyperbolic_range_eV": null, "absorption_of_a_small_sphere_in_water_um2_per_um3": {"400 to 700 nm": 8.8, "700 to 1350 nm": 3.9}, "mean_interband_ε2_from_800_to_2500_nm": 44}, "structure": {"cell": {"a": 4.602}, "sites": [["Cr", "6c", 0.25, 0, 0.5], ["Ni", "2a", 0, 0, 0]], "relaxed_in": "r²SCAN", "starting_structure": "a calculated one from the Alexandria database"}, "ground_state": {"method": "r²SCAN", "program": "dft", "energy_above_hull_meV_per_atom": 133, "magnetic_order": "antiferromagnetic"}, "notes_on_the_results": {"notes": ["The free electrons' plasma energy is 2.23 eV (2.3 at 55° from a, 2.2 at 35° from b and 2.2 at 43° from c). The mean ε₁ first rises through zero at 0.15 eV, but with an ε₂ of 187 that is too damped to count as a plasmon. The lowest zero that is sharp, or has little loss, is the plasmon at 11.14 eV.", "The mean ε₂ of the transitions between bands is already over 1 at 0.3 eV, the lowest energy that is looked at, so no onset is given. A clear window, in which it stays under 1 just above the plasmon, is looked for only where the plasmon lies under 5 eV.", "The absorption of a small sphere of it in water has no strong, clear peak between 0.5 and 5 eV, but rises to 44 μm² per μm³ by 5 eV. The sphere's plasmon needs ε₁ near −3.5 and a small ε₂.", "From 2.59 eV to 3.03 eV, ε₁ is negative for one polarisation and positive for another, and that is the widest of several such stretches. But to count as hyperbolic it has to be larger in size than ε₂ in both, and no such range is 0.05 eV wide. Within that stretch it comes nearest at 2.84 eV, where ε is −2.8 + 27i at 55° from a and 2.5 + 25i at 45° from b.", "The order of its spins splits polarisations that the structure makes alike, so its contrast between polarisations and any hyperbolic range may owe something to that order, and aren't given as values.", "The remaining notes are on the crystal's structure and ground state.", "Another structure of this formula, one from the Materials Project in space group Fm-3m, lies 29 meV per atom below the crystal.", "In its magnetic order, a distortion strains the crystal by up to 0.4%, which is averaged out in the structure that is given."]}, "run_times": {"this_property": ["r²SCAN single point with independent-particle optics (8 atoms, 1,024 k-points, 133 bands, k·p interpolation between the k-points, spin-polarised): 2.6 min on 16 vCPUs (Intel Xeon)."]}}